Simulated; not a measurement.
{"formula": "KFe(SO4)2", "space_group": "C2/m", "property": "quasiparticle band gap", "method": {"name": "G₀W₀ from r²SCAN, without phonons or spin–orbit coupling, but for the values that name the coupling", "program": "VASP 6.6.1", "known_error": "In our tests on 16 magnetic insulators of 3d metals, G₀W₀ from r²SCAN missed the measured gap, mostly an optical one, by 0.35 eV on average and by 1.1 at worst, and was usually too narrow."}, "notes": ["The d orbitals of Fe are filled as in the ground state, but neither r²SCAN nor G₀W₀ has a U.", "Whether the gap is direct is judged in the zone of the magnetic cell, which is twice as large as the crystal's primitive cell and folds its bands.", "Excitations within a partly filled d shell can absorb light far below this gap.", "VASP gives the quasiparticle levels, in the ground state's magnetic order, and our own scripts extrapolate them in k-points and basis and interpolate them between k-points.", "The remaining notes are on the crystal's structure and ground state.", "r²SCAN+U can choose the wrong magnetic order, or give one to a crystal that really has none."], "values": {"band_gap_eV": 4.3, "gap_type": "indirect, but nearly direct", "least_direct_gap_eV": 4.36, "numerical_error_eV": 0.2, "band_gap_with_spin_orbit_eV": 4.28, "band_gap_in_r²SCAN_eV": 1.92, "quasiparticle_weight_at_valence_top": 0.72, "quasiparticle_weight_at_conduction_bottom": 0.63}, "structure": {"cell": {"a": 8.153, "b": 5.19, "c": 7.867, "beta": 95.31}, "sites": [["K", "2a", 0, 0, 0], ["Fe", "2c", 0, 0, 0.5], ["S", "4i", 0.372, 0, 0.7025], ["O", "4i", 0.2398, 0, 0.5605], ["O", "4i", 0.3128, 0, 0.8702], ["O", "8j", 0.0232, 0.2676, 0.317]], "relaxed_in": "r²SCAN+U (U = 2.5 eV on Fe)", "starting_structure": "a measured one from the Crystallography Open Database"}, "ground_state": {"method": "r²SCAN+U", "program": "our DFT code", "energy_above_hull_meV_per_atom": 0, "band_gap_eV": 2.55, "magnetic_order": "antiferromagnetic"}, "notes_on_the_results": {"notes": ["By their charge within the atoms' spheres, the states at the top are 67% O p and 18% Fe d, and those at the bottom 82% Fe d. In these runs r²SCAN's own gap is 1.92 eV, and these two states lie 2.03 eV apart in it. The electrons' permittivity ε∞, in the RPA on r²SCAN's orbitals, is 2.9 on the finest mesh. The quasiparticles' weights Z are 0.72 at the top and 0.63 at the bottom.", "Convergence: meshes of 8 and 12 k-points, with the screening and the empty bands cut off at 100 eV, put the two edge states 4.47 eV apart. Extrapolating the mesh changes that by 0.00 eV, and extrapolating the basis by −0.17 eV. These steps are numerical, and only their sum is G₀W₀'s gap. The basis's effect was found on a coarse mesh, in the chemical cell with parallel spins, with cutoffs of up to 340 eV, and carried to these states by a fit on their orbitals. The gap's numerical error is about ±0.20 eV, mostly from the basis.", "With spin–orbit coupling and the spins along c, the gap is 4.28 eV. The shifts are those of like states in self-consistent r²SCAN+U, at the edges' k-points and others near them in energy. That run has a U of 4 eV, starts from the collinear filling of the d orbitals, and tries no other."]}, "run_times": {"this_property": ["Our DFT code, r²SCAN+U single point with band energies (24 atoms, 128 k-points, bands at 4 k-points, spin-polarised): 20 s on 16 vCPUs (AMD EPYC)."]}}